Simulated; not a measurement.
{"material": "amorphous SiO₂/largely crystalline HfO₂ with an oxide layer of 50% Be and 50% Nb, at 10.9×10¹⁴ cations/cm²", "family": "thinner and thicker dipole layers between amorphous silica and largely crystalline hafnia", "design": {"dopant": "Nb", "codopant": "Be", "share": 50, "cations": 12}, "added_cations_1e14_per_cm2": {"Be": 5.44, "Nb": 5.44}, "method": "Learned potentials made this structure. NEP89 quenched the two films, and PET-MAD relaxed them, and then, with every mass set to 25 u, melted the middle of the stack at 5000 K, held it at 3200 K for 4.5 ps, cooled it to 1400 K in 9 ps and then to 100 K, and relaxed it. r²SCAN at 500 eV (PAW, Γ point, dipole correction) then relaxed it for up to 12 steps, towards 0.12 eV/Å. Atoms tagged 0 stayed where the potentials put them, and those tagged 2 moved as one body. The undoped stacks' and crystalline oxides' values were calculated beforehand in the DFT code, with the same PAW files. A threshold shift is the vacuum step of a blank, which is the same stack with a layer of HfO₂, less this stack's. The blank's layer has as many cations as this one. What HSE06 adds to the blank is taken from a blank with eight. No cell was tested for whether bonds still join the silica to the hafnia.", "check_against_measurements": "At this dose the method failed its check. With La, Al and Y, mean shifts from the blank were 0.37 V off, where predicting no shift gives 0.29, though the three came out in the measured order. From the stack with no layer, which wasn't the check's zero, they were 0.20 V off. The measured values were interpolated or scaled from other doses, and the other elements and quantities are unchecked at this one. No measured shift was compared for Be. No measured shift was compared for Nb.", "limits": "There is no silicon channel, gate metal or fixed charge, and the layer was put at the interface by hand. The potentials have no explicit long-range electrostatics. PET-MAD's energies favour large dipoles more than r²SCAN's do, so it probably exaggerates differences between layers. The slab's free faces can set its gap. The melt's height is fixed by an assumed volume for each oxide, which the added thickness mostly repeats.", "note": "This is one small glass. Its step scatters from glass to glass by 0.6 to 1.2 V, depending on the layer, so only the mean of many is a prediction. A state's shares are as the DFT code divides it among the atoms, and another division would give other shares.", "zero_of_the_shifts": "The blank only adds HfO₂ to HfO₂, which should shift nothing, yet its vacuum step lies 0.41 ± 0.05 V from that of the stack with no layer, for an unknown cause. So the zero of these shifts is unsure by about that much, and those from the blank were mostly more negative than the measured ones. This layer's mean shift is negative from the blank and positive from the stack with no layer, so the calculation doesn't show which way it moves a threshold.", "threshold_shift_of_all_cells_V": {"mean": -0.128, "standard_error": 0.07, "cells": 126, "mean_from_the_stack_with_no_layer": 0.292}, "r2SCAN": {"vacuum_step_hafnia_less_silica_eV": -1.083, "slab_gap_eV": 3.248, "highest_filled_state_shares": {"O": 0.95, "Si": 0.0, "Hf": 0.05, "Be": 0.01, "Nb": 0.0}, "lowest_empty_state_shares": {"O": 0.33, "Si": 0.01, "Hf": 0.03, "Be": 0.0, "Nb": 0.63}, "threshold_shift_V": -0.59, "largest_force_left_eV_per_angstrom": 0.235, "dopants": {"Be": {"effective_coordination_number": 3.42, "oxygen_bond_angstrom": 1.609, "share_of_its_oxygens_on_Si": 0.28, "share_of_its_oxygens_on_Hf": 0.61}, "Nb": {"effective_coordination_number": 4.76, "oxygen_bond_angstrom": 1.927, "share_of_its_oxygens_on_Si": 0.22, "share_of_its_oxygens_on_Hf": 0.59}}, "Si_O_Si_bridges": 41, "oxygens_on_one_Si": 14, "O_O_bonds": 0}, "structure_from_the_learned_potentials": {"cell_angstrom": [10.5, 10.5, 30.0], "elements": "O O O O O Si Si O Si Si Si Si O O O O O O Si O O O Si O Si Si O Si Si O O O O O O Si O O O O Si O O O O Si Si Si O O O Si Si Si O O O O O O O Si O O O Si O O Si Si O O Hf O O O Hf Hf O O O O Hf O O Hf O O Hf O Hf O O O Hf O O O O O Hf Hf O O O O O O O Hf O O O O O O O Hf Hf Hf Hf O O O O O Hf O O Hf Hf O O Hf Hf O O Hf Hf O Hf Hf O O Be O Be O O O O Nb O O Be Nb O O Nb Nb O O O O O Be O O Nb Nb O Be Be O O O O", "tags": "000111011101001011000011101100111010001100010100101011000010011110001111122112112121112111222211122221122222211211121122211122222212112112111221111111111111111111111111111111111", "positions_angstrom": [[0.65, 7.372, 8.772], [7.923, 1.244, 9.0], [8.606, 9.774, 5.987], [7.843, 7.507, 15.773], [9.164, 3.34, 10.399], [7.3, 7.423, 10.019], [7.054, 9.508, 6.43], [5.877, 8.219, 10.093], [8.024, 2.856, 9.372], [10.187, 4.296, 11.214], [3.577, 5.791, 7.362], [3.139, 2.247, 11.697], [9.646, 9.429, 8.295], [1.666, 3.479, 5.435], [8.811, 8.059, 10.215], [0.365, 2.667, 7.533], [8.96, 7.942, 13.298], [2.722, 5.711, 11.572], [6.63, 6.561, 7.165], [2.725, 1.775, 7.057], [2.504, 6.864, 6.763], [7.392, 6.573, 8.61], [2.153, 6.88, 17.442], [7.119, 2.114, 12.544], [4.011, 3.062, 14.543], [6.426, 0.661, 8.738], [5.599, 0.257, 10.051], [7.041, 2.034, 14.16], [10.016, 9.482, 6.727], [9.395, 3.806, 5.663], [6.607, 3.148, 10.117], [7.22, 6.623, 11.461], [2.774, 3.341, 10.546], [0.58, 0.2, 6.544], [5.677, 4.367, 12.271], [1.262, 1.297, 7.547], [8.175, 3.65, 7.976], [7.003, 2.709, 5.736], [2.993, 2.758, 13.265], [0.712, 4.888, 10.098], [0.353, 3.848, 6.387], [1.536, 0.612, 8.975], [5.041, 6.431, 7.454], [4.064, 4.701, 14.581], [3.737, 4.37, 6.616], [4.853, 9.41, 10.561], [5.783, 1.675, 6.046], [3.136, 2.977, 6.051], [2.723, 7.695, 13.877], [4.432, 2.27, 5.318], [7.699, 0.642, 14.757], [7.929, 3.869, 6.389], [2.318, 4.86, 10.2], [1.995, 10.269, 10.26], [6.676, 9.743, 8.003], [6.801, 7.912, 6.26], [5.627, 1.62, 7.68], [6.175, 0.134, 5.604], [4.546, 9.376, 12.155], [0.434, 5.36, 7.003], [0.163, 8.031, 6.31], [10.213, 8.511, 9.495], [0.708, 9.283, 10.545], [5.447, 2.316, 14.536], [2.331, 0.85, 11.437], [0.928, 6.899, 7.216], [2.892, 5.455, 8.794], [7.207, 5.324, 6.278], [6.041, 2.96, 11.632], [8.41, 6.538, 12.611], [9.537, 5.614, 11.959], [3.34, 9.388, 9.926], [0.763, 9.309, 16.893], [1.448, 0.081, 22.669], [10.192, 8.186, 24.679], [6.792, 6.455, 21.079], [8.471, 3.78, 16.624], [3.195, 1.498, 23.152], [6.954, 2.186, 17.168], [10.393, 4.065, 20.404], [6.696, 0.128, 24.624], [10.015, 1.248, 20.815], [10.193, 6.746, 23.155], [8.421, 3.457, 18.88], [0.527, 2.904, 14.914], [8.488, 4.945, 20.5], [4.944, 7.861, 22.865], [0.853, 3.628, 17.692], [1.52, 5.469, 20.526], [1.716, 1.646, 19.224], [4.944, 9.334, 24.254], [8.455, 5.332, 22.669], [3.194, 0.128, 24.625], [8.441, 7.858, 22.867], [4.677, 9.385, 17.009], [2.785, 3.913, 20.374], [9.647, 1.912, 17.098], [6.69, 8.187, 24.682], [4.944, 2.612, 22.862], [6.696, 5.377, 24.624], [4.944, 4.084, 24.252], [1.432, 10.405, 20.464], [4.875, 6.694, 13.158], [10.197, 5.377, 24.629], [3.194, 5.379, 24.627], [3.195, 8.188, 24.68], [8.455, 0.081, 22.669], [1.447, 5.331, 22.67], [10.196, 0.126, 24.627], [10.352, 2.492, 19.154], [4.712, 2.854, 19.453], [8.445, 2.609, 22.867], [3.289, 1.245, 21.043], [5.65, 7.874, 18.073], [0.55, 9.748, 18.704], [1.444, 7.859, 22.868], [6.72, 3.891, 20.715], [5.222, 6.106, 16.969], [3.193, 6.748, 23.154], [6.692, 6.748, 23.155], [1.445, 9.334, 24.254], [8.624, 8.397, 19.52], [8.098, 0.616, 18.857], [2.738, 8.452, 17.362], [4.949, 0.085, 22.669], [10.196, 2.937, 24.676], [8.445, 9.332, 24.254], [6.693, 2.938, 24.678], [1.447, 2.609, 22.865], [1.447, 4.083, 24.254], [8.437, 10.16, 20.628], [3.197, 2.937, 24.679], [6.487, 9.075, 20.525], [4.712, 4.735, 20.571], [6.694, 1.499, 23.153], [10.125, 6.541, 20.977], [3.03, 9.221, 20.477], [8.448, 4.083, 24.254], [4.702, 10.213, 20.557], [6.696, 1.131, 20.969], [6.616, 2.345, 19.363], [10.196, 1.496, 23.152], [4.946, 5.334, 22.668], [4.84, 0.11, 18.61], [6.078, 5.699, 12.854], [3.256, 5.8, 17.025], [9.886, 7.938, 20.348], [0.895, 7.119, 16.36], [3.299, 6.296, 21.064], [8.132, 6.076, 18.914], [7.465, 5.853, 13.753], [1.377, 2.364, 16.383], [3.192, 2.666, 15.9], [6.703, 9.826, 16.663], [3.099, 2.406, 19.907], [6.901, 7.413, 19.469], [5.386, 5.666, 18.967], [4.142, 9.989, 15.127], [4.527, 8.624, 13.914], [3.054, 5.938, 13.414], [9.385, 9.733, 16.119], [6.449, 8.925, 13.843], [1.528, 0.467, 16.285], [1.477, 6.548, 18.857], [10.275, 9.222, 21.08], [0.329, 5.92, 15.446], [0.441, 3.499, 12.354], [9.398, 5.344, 15.722], [8.008, 0.625, 16.928], [8.052, 8.925, 14.722], [4.718, 2.03, 11.575], [7.884, 5.962, 15.337], [0.743, 3.896, 13.756], [4.933, 7.657, 15.707], [7.998, 3.12, 14.863], [6.876, 5.103, 16.376], [1.28, 5.339, 14.265]]}, "structure_after_r2SCAN": {"cell_angstrom": [10.5, 10.5, 30.0], "elements": "O O O O O Si Si O Si Si Si Si O O O O O O Si O O O Si O Si Si O Si Si O O O O O O Si O O O O Si O O O O Si Si Si O O O Si Si Si O O O O O O O Si O O O Si O O Si Si O O Hf O O O Hf Hf O O O O Hf O O Hf O O Hf O Hf O O O Hf O O O O O Hf Hf O O O O O O O Hf O O O O O O O Hf Hf Hf Hf O O O O O Hf O O Hf Hf O O Hf Hf O O Hf Hf O Hf Hf O O Be O Be O O O O Nb O O Be Nb O O Nb Nb O O O O O Be O O Nb Nb O Be Be O O O O", "tags": "000111011101001011000011101100111010001100010100101011000010011110001111122112112121112111222211122221122222211211121122211122222212112112111221111111111111111111111111111111111", "positions_angstrom": [[0.65, 7.372, 8.772], [7.923, 1.244, 9.0], [8.606, 9.774, 5.987], [7.897, 7.065, 15.627], [9.205, 3.162, 10.367], [7.321, 7.397, 10.015], [7.054, 9.508, 6.43], [5.907, 8.199, 10.12], [8.02, 2.834, 9.353], [10.278, 4.085, 11.124], [3.577, 5.791, 7.362], [3.195, 2.216, 11.666], [9.646, 9.429, 8.295], [1.666, 3.479, 5.435], [8.819, 8.045, 10.222], [0.365, 2.667, 7.533], [9.034, 7.615, 13.184], [2.663, 5.631, 11.519], [6.63, 6.561, 7.165], [2.725, 1.775, 7.057], [2.504, 6.864, 6.763], [7.392, 6.573, 8.61], [2.052, 6.656, 17.426], [7.204, 2.182, 12.489], [4.094, 3.004, 14.534], [6.426, 0.661, 8.738], [5.596, 0.241, 10.034], [7.104, 1.921, 14.089], [10.016, 9.482, 6.727], [9.395, 3.806, 5.663], [6.601, 3.144, 10.086], [7.254, 6.443, 11.355], [2.92, 3.281, 10.469], [0.58, 0.2, 6.544], [5.515, 4.281, 12.178], [1.262, 1.297, 7.547], [8.175, 3.65, 7.976], [7.003, 2.709, 5.736], [3.063, 2.886, 13.208], [0.756, 4.685, 9.976], [0.353, 3.848, 6.387], [1.536, 0.612, 8.975], [5.041, 6.431, 7.454], [4.207, 4.646, 14.733], [3.737, 4.37, 6.616], [4.846, 9.386, 10.501], [5.783, 1.675, 6.046], [3.136, 2.977, 6.051], [2.718, 7.532, 13.746], [4.432, 2.27, 5.318], [7.597, 0.41, 14.528], [7.929, 3.869, 6.389], [2.348, 4.767, 10.149], [2.006, 10.26, 10.246], [6.676, 9.743, 8.003], [6.801, 7.912, 6.26], [5.627, 1.62, 7.68], [6.175, 0.134, 5.604], [4.499, 9.34, 12.08], [0.434, 5.36, 7.003], [0.163, 8.031, 6.31], [10.217, 8.513, 9.498], [0.721, 9.28, 10.543], [5.509, 2.248, 14.442], [2.361, 0.832, 11.433], [0.928, 6.899, 7.216], [2.892, 5.455, 8.794], [7.207, 5.324, 6.278], [6.037, 2.901, 11.595], [8.46, 6.266, 12.485], [9.606, 5.388, 11.833], [3.341, 9.38, 9.85], [0.856, 9.041, 16.484], [1.507, -0.772, 22.269], [10.252, 7.333, 24.279], [6.945, 5.682, 20.635], [8.503, 3.636, 16.738], [3.255, 0.645, 22.752], [6.918, 1.746, 16.992], [10.443, 3.205, 20.201], [6.756, -0.725, 24.224], [10.146, 0.397, 20.54], [10.253, 5.893, 22.755], [8.478, 2.623, 18.724], [0.706, 2.638, 14.776], [8.548, 4.108, 20.197], [5.003, 7.008, 22.465], [0.699, 3.198, 17.605], [1.514, 4.689, 20.148], [1.814, 1.031, 18.827], [5.004, 8.481, 23.854], [8.515, 4.48, 22.27], [3.254, -0.724, 24.225], [8.501, 7.006, 22.468], [4.901, 8.926, 16.824], [2.81, 3.176, 20.032], [9.768, 1.373, 16.816], [6.75, 7.334, 24.282], [5.004, 1.759, 22.462], [6.755, 4.524, 24.224], [5.004, 3.231, 23.852], [1.573, 9.655, 20.059], [4.885, 6.546, 12.97], [10.257, 4.524, 24.229], [3.254, 4.526, 24.227], [3.255, 7.336, 24.28], [8.515, -0.772, 22.27], [1.506, 4.478, 22.27], [10.256, -0.726, 24.227], [10.35, 1.645, 18.912], [4.702, 2.184, 19.085], [8.504, 1.757, 22.467], [3.359, 0.446, 20.646], [5.722, 7.278, 17.788], [0.46, 9.443, 18.27], [1.503, 7.006, 22.468], [6.693, 3.126, 20.393], [5.056, 5.583, 16.603], [3.252, 5.896, 22.754], [6.752, 5.895, 22.755], [1.504, 8.481, 23.854], [8.788, 7.51, 19.002], [8.257, -0.036, 18.487], [2.746, 8.163, 17.198], [5.009, -0.768, 22.269], [10.256, 2.084, 24.276], [8.504, 8.48, 23.854], [6.752, 2.085, 24.278], [1.507, 1.756, 22.465], [1.506, 3.23, 23.854], [8.634, 9.279, 20.149], [3.256, 2.084, 24.279], [6.678, 8.247, 20.109], [4.751, 4.016, 20.137], [6.753, 0.647, 22.754], [10.127, 5.694, 20.613], [3.175, 8.474, 19.969], [8.508, 3.23, 23.854], [4.883, 9.38, 20.242], [6.737, 0.287, 20.638], [6.575, 1.542, 19.087], [10.256, 0.643, 22.752], [5.005, 4.481, 22.268], [5.18, -0.357, 18.416], [6.098, 5.576, 12.67], [3.115, 5.495, 17.189], [10.286, 7.016, 19.657], [0.898, 6.829, 16.215], [3.303, 5.541, 20.644], [8.274, 5.108, 18.432], [7.496, 5.517, 13.566], [1.458, 2.05, 16.267], [3.274, 2.514, 15.85], [6.891, 9.351, 16.35], [3.156, 1.688, 19.56], [7.06, 6.605, 19.008], [5.491, 4.993, 18.555], [4.328, 9.728, 15.054], [4.636, 8.446, 13.745], [3.082, 5.814, 13.339], [9.51, 9.406, 15.643], [6.504, 8.583, 13.614], [1.682, 0.192, 15.94], [1.171, 6.369, 18.788], [10.478, 8.352, 20.509], [0.362, 5.613, 15.336], [0.598, 3.295, 12.221], [9.454, 5.006, 15.605], [8.102, 0.394, 16.532], [8.088, 8.512, 14.644], [4.763, 1.898, 11.615], [7.913, 5.545, 15.135], [0.988, 3.617, 13.628], [4.876, 7.273, 15.492], [8.128, 2.796, 14.957], [6.877, 4.765, 16.144], [1.385, 5.096, 14.18]]}, "run_times": ["melt and quench of 2 cells with the learned potential PET-MAD, 64 runs (177 atoms): 2,100 to 5,420 s each on 4 vCPUs (AMD EPYC, Intel Xeon).", "r²SCAN relaxation, 127 runs (177 atoms): 115 to 738 s each on 16 vCPUs (AMD EPYC, Intel Xeon).", "HSE06 single point, 4 runs (177 atoms): 435 to 541 s each on 16 vCPUs (AMD EPYC)."]}